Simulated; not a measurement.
{"formula": "RuBiSb", "space_group": "P2_1/c", "property": "Mössbauer parameters", "of": {"nucleus": "99Ru"}, "method": {"name": "r²SCAN", "program": "dft", "known_error": "In our tests its isomer shifts missed 11 measured ones by 0.06 mm/s on average, of a range of 1.9."}, "notes": ["The parameters are for atoms at rest. Velocities are for the γ ray of 89.4 keV. The coupling is eQVzz, for the excited level's tabulated quadrupole moment Q of +231 mb (Stone, IAEA, INDC(NDS)-0833, 2021).", "The isomer shift is against Ru metal, from the density at the nucleus by a straight line that is fitted to the measured shifts of 11 sites. Four of those are complex ions, which we calculated in salts of our own choice. We haven't compared this nucleus's calculated couplings with measured ones.", "Spin–orbit coupling is left out, which can move the gradients at and beside Bi and Sb. In our tests it moved some heavy elements' by next to nothing, and Bi's in Bi₂Se₃ by over half.", "The remaining notes are on the crystal's structure and ground state.", "The ground state's two gaps alone don't show whether spin–orbit coupling has inverted the bands.", "Without spin–orbit coupling, the gap in r²SCAN of a compound of Pb, Bi or Po can be far wider than the real one, as it is in PbTe and Bi₂Te₃."], "values": {"sites": {"Ru": {"isomer_shift_mm_per_s": -0.62, "quadrupole_coupling_mm_per_s": 1.03, "Vzz_1e21_V_per_m2": 13.3, "asymmetry": 0.72, "Vzz_axis": "along a"}}}, "structure": {"cell": {"a": 6.55, "b": 6.838, "c": 6.922, "beta": 118.2}, "sites": [["Ru", "4e", 0.2414, 0.0061, 0.4929], ["Bi", "4e", 0.3403, 0.6416, 0.6773], ["Sb", "4e", 0.1553, 0.145, 0.8075]], "relaxed_in": "r²SCAN", "starting_structure": "a calculated one from the Alexandria database"}, "ground_state": {"method": "r²SCAN", "program": "dft", "energy_above_hull_meV_per_atom": 42, "magnetic_order": "none"}, "notes_on_the_results": {"notes": ["By Löwdin's projections, Ru's d orbitals hold 7.57 electrons, and dxy + dx²−y² − (dxz + dyz)/2 − dz² is +0.22, with z along the axis of Vzz. These counts move charge from anions to cations, so they compare only between sites with like neighbours, and to about 0.03 electron. A positive imbalance makes Vzz more positive, but uneven p orbitals, which aren't counted, often outweigh it."]}, "run_times": {"this_property": ["r²SCAN single point with electric field gradients, 2 runs (12 atoms): 17 s (336 k-points) and 25 s (720 k-points) on 16 vCPUs (AMD EPYC).", "r²SCAN single point (12 atoms, 336 k-points): 21 s on 16 vCPUs (AMD EPYC).", "Together these used 17 vCPU-minutes."]}}